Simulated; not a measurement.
{"formula": "CaS2", "space_group": "I4/mcm", "property": "elastic stiffness", "method": {"name": "r²SCAN, from the stresses under strains of about 1% with the atoms relaxed, at 0 K", "program": "dft", "known_error": "In our tests of r²SCAN on semiconductors and insulators without moments, the bulk modulus was typically 6% from the measured one (167 crystals), and the shear modulus 4%, mostly too high (57)."}, "notes": ["The constants are the independent ones, in Voigt's notation, with x along a and y in the plane of a and b.", "The first three moduli are a polycrystal's, as Hill's means of Reuss's and Voigt's bounds, and they give the sound speeds and the Debye temperature. The hydrostatic bulk modulus is a single crystal's, in the limit of zero pressure. The minimum conductivity is Cahill's estimate of what vibrations alone would carry in the same solid fully disordered, at high temperature, and isn't the crystal's.", "An elastically stable crystal can still have unstable vibrations.", "The remaining notes are on the crystal's structure and ground state.", "The gap in r²SCAN is typically 20 to 30% too narrow, by our tests."], "caution": "The crystal's structure or ground state is in some doubt; see the notes after the results.", "values": {"bulk_modulus_GPa": 60.2, "shear_modulus_GPa": 37.9, "young_modulus_GPa": 94.0, "poisson_ratio": 0.24, "elastically_stable": true, "elastic_constants_GPa": {"C11": 106, "C12": 68.8, "C13": 22.2, "C33": 110, "C44": 32.0, "C66": 78.5}, "density_g_per_cm3": 2.75, "hydrostatic_bulk_modulus_GPa": 59.5, "bulk_modulus_bounds_GPa": [59.5, 60.8], "shear_modulus_bounds_GPa": [33.4, 42.4], "universal_anisotropy_index": 1.4, "bulk_over_shear_modulus": 1.59, "young_moduli_along_x_y_z_GPa": [60.3, 60.3, 104], "linear_compressibilities_along_x_y_z_per_TPa": [4.82, 4.82, 7.16], "longitudinal_sound_speed_km_per_s": 6.34, "transverse_sound_speed_km_per_s": 3.71, "mean_sound_speed_km_per_s": 4.12, "debye_temperature_K": 444, "minimum_lattice_thermal_conductivity_W_per_m_K": 1.0}, "structure": {"cell": {"a": 5.913, "c": 7.194}, "sites": [["Ca", "4a", 0, 0, 0.25], ["S", "8h", 0.1258, 0.6258, 0]], "relaxed_in": "r²SCAN", "starting_structure": "a calculated one from the Alexandria database"}, "ground_state": {"method": "r²SCAN", "program": "dft", "energy_above_hull_meV_per_atom": 66, "magnetic_order": "none"}, "notes_on_the_results": {"notes": ["The remaining notes are on the crystal's structure and ground state.", "Learned potentials relaxed some other structures of this formula and put them higher, and DFT didn't calculate them, so one may still be lower."]}, "run_times": {"this_property": ["r²SCAN relaxation in a fixed cell for the elastic constants, 4 runs (6 atoms, 144 k-points, 3 steps): 11 to 14 s each on 4 vCPUs (AMD EPYC), summing to 51 s."]}}